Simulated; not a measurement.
{"formula": "Zr4Ni2N", "space_group": "Fd-3m", "property": "vacancy", "of": {"defect": "Zr vacancy", "site": ["Zr", "16c", 0, 0, 0], "ends_as": "Ni on Zr's site, 4.6 Å from a vacancy of Ni", "charge": 0}, "method": {"name": "r²SCAN supercell, relaxed in a fixed cell", "program": "dft", "known_error": "In 25 pure metals the vacancy's energy was 0.3 eV from the measured one on average and up to 1.1 eV off; no alloy or metallic compound was checked, and of magnetic compounds only two oxides, whose O vacancies were 0.3 and 0.9 eV too high."}, "notes": ["Those differ slightly, which adds to the error of any difference between the runs, and can by itself fail a check.", "It is in a supercell of 56 atoms that repeats every 8.6 Å.", "In the compound the chemical potential of Zr is at most its element's, and wherever it is lower, the vacancy costs less by as much.", "An element's sites are numbered in the order in which the structure lists them."], "caution": "Some of these results are doubtful; see the notes after them.", "structure": {"origin_choice": 2, "cell": {"a": 12.185}, "sites": [["Zr", "16c", 0, 0, 0], ["Zr", "48f", 0.4415, 0.125, 0.125], ["Ni", "32e", 0.2163, 0.2163, 0.2163], ["N", "16d", 0.5, 0.5, 0.5]], "relaxed_in": "r²SCAN", "starting_structure": "a calculated one from the Materials Project"}, "values": {"formation_energy_with_its_atom_put_in_its_element_eV": 2.81, "the_same_with_no_atom_moved_eV": 3.72, "element_as": "ω-Zr (space group P6/mmm, lower in r²SCAN than its usual form)", "change_of_net_moment_muB": null}, "ground_state": {"method": "r²SCAN", "program": "dft", "energy_above_hull_meV_per_atom": 37, "magnetic_order": "none"}, "notes_on_the_results": {"notes": ["Of the sites that DFT relaxed, the cheapest is Zr1.", "Relaxing moves the nearest atoms: 6 Ni by 0.12 to 0.29 Å inwards; 6 Zr by 0.09 to 0.19 Å inwards. One Ni atom moves into the empty site and leaves its own, so the defect is an antisite, 4.6 Å from a vacancy of Ni. The distances that shorten by 0.4 Å or more, to under 3.6 Å, are 3 Ni–Ni from 6.81 to 2.48 Å, 3 Ni–Zr from 5.21 to 3.05 Å, 3 Ni–Ni from 3.15 to 2.50 Å, 3 Ni–Zr from 5.89 to 3.05 Å and 7 Ni–Ni from 3.15 to 2.67 Å.", "A learned potential (PET-OMat) gave DFT its first guesses, and found no other low minimum by pushing the atoms around this vacancy. The potential also relaxed nearby atoms of other elements into the empty site. Only its lowest result was a further starting structure for DFT, with one Ni moved in from 4.6 Å away, though the nearest Ni lies at 2.7 Å. That led to the lowest form. A form with the site still empty could persist behind a barrier, which wasn't calculated. Such a starting structure might lower another site too. Such a search can miss a still lower form. Also relaxed: Zr2, 0.65 eV higher (its largest move is Ni's 0.31 Å and its shortest new contact is Ni–Ni at 2.71 Å); Zr1 from its first guess, 0.71 eV higher (its largest move is Zr's 0.11 Å). Part of that comparison is only on the relaxation's coarser k-points.", "It came out with a moment of 4.4 μB, which isn't settled, since r²SCAN gives false moments to some non-magnetic metals."]}, "run_times": {"this_property": ["The learned potential PET-OMat, relaxations of a supercell with a vacancy (55 atoms, 2 defect positions): 56 s on 16 vCPUs (AMD EPYC).", "r²SCAN relaxation in a fixed cell, 3 runs (55 atoms, 25 k-points): from 70 s (6 steps) to 3.6 min (10 steps) on 16 vCPUs (Intel Xeon), summing to 6.8 min.", "r²SCAN single point, 10 runs: from 34 s (28 atoms, 400 k-points) to 5.0 min (55 atoms, 25 k-points, spin-polarised) on 16 vCPUs (Intel Xeon), summing to 25 min.", "r²SCAN single point (28 atoms, 50 k-points): 35 s on 4 vCPUs (Intel Xeon).", "r²SCAN relaxation in a fixed cell (55 atoms, 25 k-points, 6 steps): 7.6 min on 4 vCPUs (Intel Xeon).", "r²SCAN relaxation in a fixed cell, 3 runs (25 k-points, 5 steps): from 1.8 min (56 atoms) to 13 min (55 atoms, spin-polarised) on 16 vCPUs (Intel Xeon), summing to 21 min.", "r²SCAN single point, 4 runs (55 atoms, 25 k-points, spin-polarised): 3.2 to 13 min each on 16 vCPUs (Intel Xeon), summing to 35 min.", "r²SCAN single point (55 atoms, 200 k-points, spin-polarised): 6.9 min on 32 vCPUs (Intel Xeon).", "r²SCAN single point (55 atoms, 25 k-points, spin-polarised): 25 min on 4 vCPUs (Intel Xeon).", "r²SCAN single point, with its SCF unconverged (55 atoms, 25 k-points, spin-polarised): 56 min on 16 vCPUs (Intel Xeon).", "r²SCAN single point (55 atoms, 25 k-points, spin-polarised): 60 min on 32 vCPUs (Intel Xeon).", "Together these used 77 vCPU-hours.", "Its runs, timed or not, include those on the perfect crystal, but not any shared ones behind its element's energy.", "Besides those, the learned potential PET-OMat, relaxations with an atom of another element moved into the empty site: 5 min on 16 vCPUs (AMD EPYC), for 64 vacancies at once."]}}